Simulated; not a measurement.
{"fragment": "CH3NC", "formula": "C2H3N", "face": "CsCl-type RuSi(110)", "about": "Part of a network of reactions for the thermal atomic layer deposition of RuSi on itself. The slab was cut from the crystal at rev-vdW-DF2's lattice (a = 2.931 Å), and is 6.3 Å thick, with its lowest 50% of atoms held and Ru and Si outermost. In rev-vdW-DF2 it had the lowest surface energy of 8 endings of 5 low-index faces that aren't polar, each in its smallest cell, at chemical potentials midway between those of the film's equilibria with its two neighbouring solids. In rev-vdW-DF2's tests of this slab with Cl, CO and an adatom, a finer k-mesh than the energies' moved an energy of adsorption by up to 0.03 eV (1.5%), a wider cell (where the site was the same) by 0.02 eV (1.1%), and more held layers by 0.04 eV (2.2%), where the percentages are of those energies' mean size. The film is taken to be this form of the crystal, though it may grow in another, or be amorphous.", "method": "Plane-wave PAW DFT. rev-vdW-DF2 made the structures and vibrations, from starts that learned potentials proposed, and r²SCAN+rVV10, optB88-vdW and RPBE are single points on those structures. optB88-vdW is close kin to rev-vdW-DF2, so their agreement shows little, and RPBE has no dispersion, so it binds large fragments too weakly. A star marks what is adsorbed. Each fragment is alone in its cell on a clean face, where a film that grows is crowded and rough. Energies are electronic, with no zero-point energy unless they say so. The slab is Ru32Si32, with its lowest 32 atoms held, in a cell of 0.97 nm² by 25 Å, with a dipole correction. Its k-mesh is 2×2 shifted for structures and 3×3 for energies, which are extrapolated from a Gaussian smearing of 0.2 eV. Each energy had a search for lower electronic states. rev-vdW-DF2's also tested for a magnet, and the other methods have spin only where it found one. Free molecules and solids were relaxed in rev-vdW-DF2 too, in cells and meshes of their own, and each method has one cutoff for them and the slab. Atoms count as bonded within 1.22 times the sum of their covalent radii plus 0.1 Å, and hollows of different stacking aren't told apart. Wavenumbers are with the slab held still, so by the reduced mass the stretch of a bond to one of its atoms is too low, by up to about half where that atom is much the lighter.", "search": "The learned potential PET-MAD relaxed 112 starts, which were made by docking it at random sites. It then tried 64 changes to the lowest. Another learned potential relaxed 144 more starts. DFT relaxed 5 of the proposed structures.", "known_errors": ["Against 9 binding energies of H, O and small molecules on Ru, Rh and Ir, derived from measurements, the mean absolute error was 0.33 eV (29% of the mean size) in rev-vdW-DF2, 0.49 (43%) in r²SCAN+rVV10, 0.33 (29%) in optB88-vdW and 0.29 (25%) in RPBE. In rev-vdW-DF2, all of them were too strong. RPBE's error is mostly that of NH₃ and two alkanes, which it binds too weakly or not at all. In rev-vdW-DF2, 7 differences between them of over 0.2 eV (0.61 on average) were 25% off, and 100% had the right sign. So rev-vdW-DF2 missed our pass mark (0.2 eV and 25%, with differences under 50% off and 85% right in sign). Trends between faces are barely tested. No measured case had a halogen, a precursor or a large ligand, or was on Mo or a compound.", "A random 75 early fragments were searched again, about three times as hard and from another seed. In rev-vdW-DF2 that found a state over 0.1 eV lower (3% of a mean formation energy) in 6 of them, by at most 0.8 eV. The larger ones among them had had about 50 to 65 starts on PET-MAD, where later ones have 112."], "formation_energy_eV": {"reaction": "2 CH4(g) + NH3(g) → CH3NC* + 4 H2(g)", "rev-vdW-DF2": 2.55, "r²SCAN+rVV10": 2.93, "optB88-vdW": 2.49, "RPBE": 3.17, "range": "0.68 eV, 24% of their mean size (0.44 eV without RPBE)", "signs": "agree"}, "in_rev-vdW-DF2": {"bonded": "C to 1 Ru", "bonds_to_the_slab_Å": {"C1–Ru(s)": [1.94]}, "own_bonds_Å": {"C1–N2": 1.18, "N2–C3": 1.41, "C3–H4": 1.1, "C3–H5": 1.1, "C3–H6": 1.1}, "bader_charge_e": -0.03, "bader_charges_e": {"C1": 0.77, "N2": -1.42, "C3": 0.46, "H4": 0.05, "H5": 0.05, "H6": 0.05}, "work_function_eV": {"clean": 5.14, "with_it": 3.77}, "d_band_centre_of_the_bonded_atoms_when_clean_eV": -1.33, "largest_move_of_a_slab_atom_Å": 0.18, "wavenumbers_cm-1": "28 36 47 92 107 311 360 380 1006 1103 1104 1404 1435 1436 2159 2944 3009 3010", "poses_and_their_eV_above_it_on_the_structures_mesh": [["C to 1 Ru", 0.0], ["C to 2 Ru and 1 Si; N to 1 Ru", 0.52]], "structure_Å": "C1 0.00 0.00 1.97; N2 0.00 0.01 3.14; C3 -0.01 0.04 4.55; H4 0.39 -0.89 4.96; H5 0.60 0.88 4.91; H6 -1.04 0.17 4.92; Ru(s) 0.00 -0.01 0.03"}, "run_times": ["a search for a fragment's poses with the learned potential PET-MAD (70 atoms): 389 s on 16 vCPUs (AMD EPYC).", "relaxations with a learned potential, and not DFT (70 atoms): 20 s on one shared H100.", "rev-vdW-DF2 relaxation of a slab, 6 runs (64 to 70 atoms): 22 to 753 s each on 16 vCPUs (AMD EPYC, Intel Xeon).", "rev-vdW-DF2 single point on a slab, with a search for lower electronic states, 3 runs (64 to 70 atoms): 13 to 618 s each on 16 vCPUs (AMD EPYC, Intel Xeon).", "r²SCAN+rVV10 single point on a slab, with a search for lower electronic states, 2 runs (64 to 70 atoms): 79 to 83 s each on 16 vCPUs (AMD EPYC).", "optB88-vdW single point on a slab, with a search for lower electronic states, 2 runs (64 to 70 atoms): 22 to 103 s each on 16 vCPUs (AMD EPYC, Intel Xeon).", "RPBE single point on a slab, with a search for lower electronic states, 2 runs (64 to 70 atoms): 19 to 45 s each on 16 vCPUs (AMD EPYC).", "rev-vdW-DF2 force constants of an adsorbate by finite differences in the DFT code (70 atoms): 338 s on 16 vCPUs (AMD EPYC)."]}